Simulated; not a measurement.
{"title": "HF breaking the Ge–Ge back bond of (*Ge)₂Ge(OH)₂, on Ge(100)-(2×1), with one H on each dimer atom (after 1 H₂O)", "sort": "cleavage of a back bond", "process": "chemical etching, by neutral molecules or atoms in a vacuum, with no ions, light or solvent", "equation": "(*Ge)₂Ge(OH)₂ + HF(g) → (*Ge)GeF(OH)₂ + *GeH", "notation": "A star marks an atom that is bound to the rest of the solid, a dot a dangling bond, and (g) one molecule or atom in the gas.", "surface": "Ge(100)-(2×1), with one H on each dimer atom. On the reacting Ge atom, OH took the place of H. The surface had already been through (*Ge)₂(*GeH)Ge(OH) + H₂O(g) → (*Ge)₂Ge(OH)₂ + *GeH₂. Each earlier step gave the lowest such product that a search found, whatever its barrier.", "molecules": ["HF, hydrogen fluoride"], "series": [{"series": "A molecule breaks one of a surface atom's bonds (the proton's relay: none; the surface: Ge(100)-(2×1), with one H on each dimer atom; the site: 1; the bond: to *Ge (a back bond); the atom's end groups: (OH)₂; the atom's bonds to the solid: 2; the earlier steps: 1 × H₂O)", "what_changes": "the etchant", "here": "HF"}, {"series": "A molecule breaks one of a surface atom's bonds (the etchant: HF; the proton's relay: none; the atom's end groups: (OH)₂; the atom's bonds to the solid: 2; the earlier steps: 1 × H₂O; the kind of bond: one to the solid)", "what_changes": "the surface and its site, and where an atom has unlike bonds the one that breaks", "here": "Ge(100)-(2×1), with one H on each dimer atom; site 1; (*Ge)₂Ge(OH)₂; bond to *Ge (a back bond)"}, {"series": "A molecule breaks one of a surface atom's bonds (the etchant: HF; the proton's relay: none; the surface: Ge(100)-(2×1), with one H on each dimer atom; the site: 1; the atom's end groups at first: (OH); the kind of bond: one to the solid; the earlier steps' gas: H₂O)", "what_changes": "the number of earlier steps on that atom, and where an atom has unlike bonds the one that breaks", "here": "1, (*Ge)₂Ge(OH)₂, bond to *Ge (a back bond)"}], "method": {"slab": "The slab was cut from the bulk crystal, with 7 atomic layers and an H-capped back. The lowest 2 layers and their H are held. For this record DFT relaxed all but the 32 held atoms of the slab's 84 (Ge₅₆H₂₆O₂), in a periodic cell of 11.31 by 11.31 Å at 90° (1.28 nm²) that is 25 Å high. The cell's sides and the held atoms' places were set beforehand, with our DFT code, another plane-wave PAW code.", "dft": "Plane-wave PAW DFT in VASP 6.6.1, with a cutoff of 500 eV, a 2×2 mesh of k-points shifted from Γ by 0.5 and 0.5 of a step, Gaussian smearing of 0.01 eV and a dipole correction. Each gas is one molecule in a box, at the same cutoff. The PAW datasets are VASP's F_GW_new, Ge_GW, Ge_d, H_GW and O_GW_new, whose projectors are applied in real space on slabs. Of an element's two, the one with the d shell as valence is for its atoms in the bonds that the search named, those that leave, those bound to N, O or F before the step, and a gas's. Structures were converged on r²SCAN+rVV10's own forces, to 0.045 eV/Å unless a doubt says otherwise, by our optimiser, in which a learned potential only chooses the next point. Each energy is then a single point from a fresh start, with its total moment held at a whole number. Where a closed shell on a slab had orbitals that polarise easily, or a narrow gap, a start with opposed moments was tried too, and a triplet if that won, if the gap was narrow or, in r²SCAN+rVV10, if one atom had filled and empty levels close together. A molecule with a small gap was tried at other total moments. Other methods began from r²SCAN+rVV10's moments, and on a slab kept an open shell's total. The lowest state is given, and that search can miss a lower one. The values in HSE06-D3(BJ), rev-vdW-DF2 and RPBE are such single points on r²SCAN+rVV10's structures, and not those methods' own minima or saddles. RPBE has no dispersion term, so can put a state that dispersion binds, as it does a large adsorbed molecule, far too high. Short launches in RPBE start each run, seed its spins, and print the charges of r²SCAN+rVV10's orbitals, which they then hold still. Their energies and forces, of which VASP can warn, aren't used. HSE06's exact exchange is on VASP's coarser grid (PRECFOCK = Fast), which by an estimate puts about 1% of such cases off by 0.02 to 0.05 eV, or over 10% of a small value.", "search": "Paths were searched with the potential PET-MAD (PET-MAD-S 1.6, learned from r²SCAN without spin), with D3(BJ) added. From 2 choices of reacting atoms it relaxed 105 poses with the bonds half made, tried to climb from 11 of them to saddles, and drove the bonds from 10 other starts, and found 14 paths, repeats included. 3 of the lowest paths were then tried in DFT. The record gives one that runs downhill from the gas if there is one, and otherwise the lowest, preferring those without side reactions. Each saddle has a negative curvature in DFT, and was followed down on both sides. A lower path, or another reaction altogether, may exist. Any barrier between the gas and the path's start wasn't searched for in DFT. Beside those counts, a second search from 26 new starts, with another learned potential, offered DFT two further paths. The lowest product was also sought by a second search, from new starts.", "clusters": "A value “on a cluster” is the slab's in HSE06-D3(BJ), plus the named method's less HSE06-D3(BJ)'s on H15FGe6O2, which is cut from each structure around the reacting atoms, with H on its 11 cut bonds. A gas is its own cluster. Those runs are PySCF's, all-electron and scalar-relativistic (X2C), with density fitting and no counterpoise correction. The functionals are in x2c-TZVPPall with added diffuse functions, and the VV10 and rVV10 terms are evaluated on densities that were converged without them. Whatever the cluster leaves out, such as most of a molecule's binding by dispersion, stays the hybrid's. As a test of the cut, the change from r²SCAN+rVV10 to HSE06-D3(BJ) in the barrier differs by 0.01 eV between cluster and slab, or 1% of that value. In six steps of deposition, ωB97M-V's values on a cluster lay a mean 0.07 eV (6%) from its values on the whole slab in our DFT code, mostly binding more, and 0.19 eV (25%) for one adsorption.", "zero_point_terms": "They are harmonic, from the vibrations of 13 atoms at and around the reacting bonds, with all the others held. DFT's are from central differences of 0.03 Å, which soften the turning of an X–H, so that a free H₂'s or HF's reads up to about 200i cm⁻¹. "}, "known_errors": ["Where 17 saddles from the same search were set against experiments, mostly for small molecules on silicon and metals, r²SCAN+rVV10's energy from the gas was off by 0.38 eV on average (70% of their mean size), and too low in 16. Against seven measured activation energies of eliminations from silanes, halodisilanes and germanes in the gas, r²SCAN+rVV10 with zero-point terms was off by 0.18 eV on average (8%), and missed our mark on the changes between like reactions (0.28 eV off, or about 100% of their mean size). On those molecules ωB97M-V (7%) and CCSD(T) (5%) met our marks. The highest step of one atom's removal didn't predict the measured activation energies of eight whole etches of Si and SiO₂, and missed our mark. Three of those, all by halogens or their atoms, had a stage for which no path to a stable product was found, and the other five were off by 0.8 eV on average (about 80%). These checks, and any counts of repeated searches, are from calculations in our DFT code, another code. The quickest 26 of 28 steps that were searched afresh in both codes had the same sort of outcome, though in one a search found only a part of the path. Their r²SCAN+rVV10 barriers and other energies differed by a mean 0.018 eV (under 2%), and by at most 0.05 eV but for two reaction energies (0.13 and 0.28 eV), whose searches probably found different products. The other 2 weren't compared.", "In a random 44 steps with a whole barrier, a harder search from another seed moved that by a mean 0.04 eV (3%), and lowered no highest saddle by over 0.05 eV, but in two it found only a barrier 0.3 or 0.5 eV (5 or 48%) higher. Of eight with a partial or stray path, it lowered one by 1.05 eV (75% of those barriers' mean). Of 11 with no barrier, it gave a saddle in one. ", "Energies are electronic ones, extrapolated to no smearing, with no zero-point, thermal or entropy terms and no spin–orbit coupling. They hold for this slab and coverage, and the slab's size wasn't varied for this case.", "A surface that earlier steps prepared may not be in its lowest form. "], "reacting_bonds": {"mechanism_searched": "The reacting Ge atom gains F, and the Ge atom from which it parts gains H.", "site_and_mechanism": "directly", "bonds_to_form": ["Ge49–F85", "Ge42–H86"], "bonds_to_break": ["F85–H86", "Ge49–Ge42"]}, "outcome": "One saddle was found on the path.", "values": [{"quantity": "barrier", "definition": "The energy of the saddle less that of the adsorbed complex. The path itself starts 0.30 eV above the latter, and no barrier between those two was calculated.", "eV": {"r²SCAN+rVV10": 1.88, "HSE06-D3(BJ)": 2.06, "rev-vdW-DF2": 1.82, "RPBE": 1.8, "ωB97M-V on a cluster": 2.13}, "agreement": "The slab's 3 methods with dispersion span 0.24 eV, or 13% of r²SCAN+rVV10's value.", "zero_point_term_to_add_eV": {"r²SCAN+rVV10": -0.17}}, {"quantity": "saddle's energy from the gas", "definition": "The energy of the saddle less that of the reactants apart. It's negative where the saddle lies below the gas's level.", "eV": {"r²SCAN+rVV10": 1.27, "HSE06-D3(BJ)": 1.53, "rev-vdW-DF2": 1.27, "RPBE": 1.6, "ωB97M-V on a cluster": 1.6}, "agreement": "The slab's 3 methods with dispersion agree on the sign, and span 0.26 eV, or 20% of r²SCAN+rVV10's value. RPBE, without dispersion, has the same sign as r²SCAN+rVV10.", "zero_point_term_to_add_eV": {"r²SCAN+rVV10": -0.07}}, {"quantity": "reverse barrier", "definition": "The energy of the saddle less that of the path's end.", "eV": {"r²SCAN+rVV10": 1.47, "HSE06-D3(BJ)": 1.54, "rev-vdW-DF2": 1.32, "RPBE": 1.34, "ωB97M-V on a cluster": 1.79}, "agreement": "The slab's 3 methods with dispersion span 0.22 eV, or 15% of r²SCAN+rVV10's value.", "zero_point_term_to_add_eV": {"r²SCAN+rVV10": -0.07}}, {"quantity": "adsorption energy", "definition": "The energy of the adsorbed complex less that of the reactants apart. It's negative where the gas binds, before it reacts. Only places near the reacting sites were searched.", "eV": {"r²SCAN+rVV10": -0.61, "HSE06-D3(BJ)": -0.53, "rev-vdW-DF2": -0.55, "RPBE": -0.2, "ωB97M-V on a cluster": -0.53}, "agreement": "The slab's 3 methods with dispersion agree on the sign, and span 0.08 eV, or 13% of r²SCAN+rVV10's value. RPBE, without dispersion, has the same sign as r²SCAN+rVV10.", "zero_point_term_to_add_eV": {"r²SCAN+rVV10": 0.09}}, {"quantity": "reaction energy", "definition": "The energy of the path's end less that of the reactants apart. It's negative where the step releases energy. The product is the minimum in which this path ends, and may not be the lowest.", "eV": {"r²SCAN+rVV10": -0.2, "HSE06-D3(BJ)": 0.0, "rev-vdW-DF2": -0.05, "RPBE": 0.26, "ωB97M-V on a cluster": -0.19}, "agreement": "The slab's 3 methods with dispersion span 0.20 eV, or 100% of r²SCAN+rVV10's value. RPBE, without dispersion, has the opposite sign to r²SCAN+rVV10.", "zero_point_term_to_add_eV": {"r²SCAN+rVV10": 0.0}}], "rate_constants": {"about": "log₁₀ of rates in s⁻¹ over one saddle at one site, by harmonic transition-state theory. Each takes its method's energies, and r²SCAN+rVV10's quantum vibrations of the atoms that the zero-point terms cover, with those under 50 cm⁻¹ raised to that. The spread is that of the methods with dispersion. It isn't the whole error, since tunnelling, other paths, anharmonic motion and the other atoms' entropy are left out. None is given where a barrier is too low for the theory, or from a molecule that the method binds by under 3kT. They haven't been checked against measurements, and aren't rates of growth or etching.", "tables": [{"of": "From the gas over the saddle. It's for a free site and an ideal gas at 1 Torr, and holds while adsorbed molecules mostly desorb again. None is given where they would mostly fill the site.", "rates": [{"celsius": 25, "log10_per_second": {"r²SCAN+rVV10": -17.2, "HSE06-D3(BJ)": -21.6, "rev-vdW-DF2": -17.2, "RPBE": -22.7, "ωB97M-V on a cluster": -22.8}, "spread_in_decades": 5.6}, {"celsius": 250, "log10_per_second": {"r²SCAN+rVV10": -8.6, "HSE06-D3(BJ)": -11.2, "rev-vdW-DF2": -8.6, "RPBE": -11.8, "ωB97M-V on a cluster": -11.8}, "spread_in_decades": 3.2}, {"celsius": 600, "log10_per_second": {"r²SCAN+rVV10": -4.0, "HSE06-D3(BJ)": -5.5, "rev-vdW-DF2": -3.9, "RPBE": -5.9, "ωB97M-V on a cluster": -5.9}, "spread_in_decades": 2.0}]}, {"of": "From the adsorbed complex over the saddle. The molecule can desorb instead, so this doesn't rank gases by how readily they react.", "rates": [{"celsius": 25, "log10_per_second": {"r²SCAN+rVV10": -16.2, "HSE06-D3(BJ)": -19.3, "rev-vdW-DF2": -15.2, "RPBE": -14.8, "ωB97M-V on a cluster": -20.4}, "spread_in_decades": 5.2}, {"celsius": 250, "log10_per_second": {"r²SCAN+rVV10": -3.6, "HSE06-D3(BJ)": -5.3, "rev-vdW-DF2": -3.0, "RPBE": null, "ωB97M-V on a cluster": -6.0}, "spread_in_decades": 3.0}, {"celsius": 600, "log10_per_second": {"r²SCAN+rVV10": 3.2, "HSE06-D3(BJ)": 2.2, "rev-vdW-DF2": 3.6, "RPBE": null, "ωB97M-V on a cluster": 1.8}, "spread_in_decades": 1.8}]}, {"of": "Backwards from the path's end over the saddle.", "rates": [{"celsius": 25, "log10_per_second": {"r²SCAN+rVV10": -11.6, "HSE06-D3(BJ)": -12.7, "rev-vdW-DF2": -9.1, "RPBE": -9.4, "ωB97M-V on a cluster": -16.9}, "spread_in_decades": 7.8}, {"celsius": 250, "log10_per_second": {"r²SCAN+rVV10": -1.3, "HSE06-D3(BJ)": -2.0, "rev-vdW-DF2": 0.1, "RPBE": -0.1, "ωB97M-V on a cluster": -4.4}, "spread_in_decades": 4.5}, {"celsius": 600, "log10_per_second": {"r²SCAN+rVV10": 4.1, "HSE06-D3(BJ)": 3.8, "rev-vdW-DF2": 5.0, "RPBE": 4.9, "ωB97M-V on a cluster": 2.3}, "spread_in_decades": 2.7}]}]}, "notes": ["A separate search over sites and conformers found no product of this equation alone that lies more than 0.05 eV below this path's."], "states": {"about": "All of these are r²SCAN+rVV10's, unless a key names another method. An atom's number is its place in the cell, and a bonded neighbour is any atom within about 1.3 times the sum of the covalent radii, which at a saddle can be a mere contact. Energies count from the surface before the step, with any arriving gas far away. An imaginary wavenumber is from DFT's curvature along a direction that the optimiser's model gave, so its size is roughly a lower limit. Stiff vibrations are the harmonic ones above 1300 cm⁻¹, of the atoms around the reacting bonds alone. A slab's gap and edges are those of the whole thin slab at its k-points, surface states and underside included, so they aren't the material's own. Those points omit Γ, so they can overstate even the slab's gap, and serve only to compare states. Where a molecule has no bound empty level, its LUMO is a state of its box. The dipole is the whole cell's, and is positive where its positive end is on top. Bader's charges are left out where their basins were doubtful, and on a slab with covalent bonds between like atoms, where their signs can mislead. Hirshfeld's are on another scale, and are usually several times smaller. ", "in_order": [{"state": "the surface before the step", "is": "a minimum", "lengths_Å": {"Ge49–Ge42": 2.45}, "stiff_vibrations_per_cm": [2086, 3700, 3781], "bonded_neighbours_Å": {"Ge42": "Ge37 2.44, Ge50 2.45, Ge49 2.45, Ge34 2.47", "Ge49": "O82 1.79, O80 1.80, Ge41 2.45, Ge42 2.45"}, "hirshfeld_charges_e": {"Ge42": -0.01, "Ge49": 0.31}, "gap_eV": {"r²SCAN+rVV10": 1.44, "HSE06-D3(BJ)": 1.81}, "band_edges_from_the_vacuum_eV": {"r²SCAN+rVV10": {"highest_filled": -4.94, "lowest_empty": -3.51}, "HSE06-D3(BJ)": {"highest_filled": -5.14, "lowest_empty": -3.34}}, "dipole_e_Å": -0.07}, {"state": "the arriving gas", "is": "a molecule of HF", "lengths_Å": {"F85–H86": 0.92}, "stiff_vibrations_per_cm": [4055], "bonded_neighbours_Å": {"F85": "H86 0.92", "H86": "F85 0.92"}, "hirshfeld_charges_e": {"F85": -0.22, "H86": 0.22}, "homo_lumo_gap_eV": {"r²SCAN+rVV10": 9.72, "HSE06-D3(BJ)": 10.73}}, {"state": "the adsorbed complex", "is": "a minimum off the path, the lowest that was found with the gas whole, which may lie at another site", "energy_eV": -0.61, "lengths_Å": {"F85–H86": 0.97, "H86–O80": 1.53, "H86–Ge49": 2.72}, "stiff_vibrations_per_cm": [2118, 2998, 3680, 3752], "bonded_neighbours_Å": {"Ge49": "O82 1.79, O80 1.84, Ge41 2.44, Ge42 2.45", "O80": "H81 0.97, Ge49 1.84", "F85": "H86 0.97", "H86": "F85 0.97"}, "hirshfeld_charges_e": {"Ge49": 0.31, "O80": -0.24, "F85": -0.22, "H86": 0.11}, "gap_eV": {"r²SCAN+rVV10": 1.45, "HSE06-D3(BJ)": 1.82}, "dipole_e_Å": -0.14}, {"state": "the path's start", "is": "a minimum", "energy_eV": -0.31, "lengths_Å": {"Ge49–F85": 3.25, "Ge42–H86": 3.4, "F85–H86": 0.94, "Ge49–Ge42": 2.45}}, {"state": "the saddle", "is": "a saddle", "energy_eV": 1.27, "lengths_Å": {"Ge49–F85": 2.06, "Ge42–H86": 1.77, "F85–H86": 1.23, "Ge49–Ge42": 3.07}, "angles_deg": {"H86–F85–Ge49": 72, "Ge42–Ge49–F85": 68, "F85–H86–Ge42": 178, "Ge49–Ge42–H86": 40}, "imaginary_wavenumber_per_cm": 876, "stiff_vibrations_per_cm": [2082, 3776, 3789], "bonded_neighbours_Å": {"Ge42": "H86 1.77, Ge37 2.45, Ge50 2.47, Ge34 2.48", "Ge49": "O80 1.78, O82 1.79, F85 2.06, Ge41 2.44", "F85": "H86 1.23, Ge49 2.06", "H86": "F85 1.23, Ge42 1.77"}, "hirshfeld_charges_e": {"Ge42": -0.01, "Ge49": 0.4, "F85": -0.19, "H86": 0.02}, "gap_eV": {"r²SCAN+rVV10": 1.39, "HSE06-D3(BJ)": 1.76}, "dipole_e_Å": -0.01}, {"state": "the path's end", "is": "a minimum", "energy_eV": -0.2, "lengths_Å": {"Ge49–F85": 1.78, "Ge42–H86": 1.54, "F85–H86": 2.47, "Ge49–Ge42": 3.7}, "stiff_vibrations_per_cm": [2011, 2084, 3772, 3783], "bonded_neighbours_Å": {"Ge42": "H86 1.54, Ge37 2.42, Ge50 2.43, Ge34 2.47", "Ge49": "O82 1.77, O80 1.78, F85 1.78, Ge41 2.44", "F85": "Ge49 1.78", "H86": "Ge42 1.54"}, "hirshfeld_charges_e": {"Ge42": 0.05, "Ge49": 0.44, "F85": -0.22, "H86": -0.08}, "gap_eV": {"r²SCAN+rVV10": 1.48, "HSE06-D3(BJ)": 1.85}, "dipole_e_Å": -0.13}]}, "structures": {"about": "Positions in Å of the reacting groups and the atoms that hold them, with the vacuum along +z. The minima and saddles are r²SCAN+rVV10's. The slab is periodic in its plane, so two bonded atoms may be printed a cell apart.", "the path's start": "Ge34 5.66 8.52 12.71; Ge37 8.44 5.61 12.53; Ge41 4.25 4.15 14.00; Ge42 7.13 7.03 14.03; Ge49 5.53 5.70 15.34; Ge50 9.05 7.95 15.24; O80 4.28 6.86 15.92; O82 6.20 4.91 16.80; F85 6.48 7.76 17.67; H86 7.29 8.02 17.27", "the saddle": "Ge34 5.66 8.49 12.75; Ge37 8.44 5.60 12.55; Ge41 4.19 4.11 13.92; Ge42 7.12 7.00 14.08; Ge49 5.20 5.31 15.78; Ge50 9.06 7.99 15.23; O80 3.96 6.49 16.25; O82 5.39 3.98 16.95; F85 6.57 6.32 16.95; H86 6.81 6.58 15.77", "the path's end": "Ge34 5.64 8.48 12.73; Ge37 8.52 5.63 12.45; Ge41 4.15 4.13 14.04; Ge42 7.22 7.02 13.94; Ge49 4.50 5.56 15.99; Ge50 9.02 7.94 15.28; O80 2.87 5.52 16.69; O82 5.56 5.25 17.37; F85 4.69 7.30 15.67; H86 6.53 5.92 14.77"}, "run_times": ["relaxations with the learned potential PET-MAD and D3(BJ), 2 runs (81 to 84 atoms): 99 to 246 s each on 8 vCPUs (AMD EPYC).", "search for the lowest product with the learned potential PET-MAD and D3(BJ), 2 runs (84 to 86 atoms): 434 to 494 s each on 16 vCPUs (AMD EPYC).", "search for the step's paths with the learned potential PET-MAD and D3(BJ) (86 atoms): 2,847 s on 16 vCPUs (AMD EPYC).", "starts for a second search with the learned potential PET-MAD and D3(BJ) (86 atoms): 228 s on 8 vCPUs (AMD EPYC).", "searches for saddles and their ends with a learned potential, and not DFT (86 atoms): 45 s on one shared H100.", "single points on a second search's paths with the learned potential PET-MAD and D3(BJ) (86 atoms): 56 s on 4 vCPUs (AMD EPYC).", "first guesses at the step's saddles with the learned potential PET-MAD and D3(BJ) (86 atoms): 388 s on 16 vCPUs (AMD EPYC).", "relaxations with a learned potential, and not DFT (86 atoms): 71 s on one shared H100.", "checks of the proposed structures with the learned potential PET-MAD and D3(BJ) (86 atoms): 10 s on 8 vCPUs (AMD EPYC).", "single points of a molecule or a capped cluster in HSE06-D3(BJ), ωB97M-V, r²SCAN+rVV10, in a triple-zeta basis, in PySCF, 4 runs (22 to 24 atoms): 227 to 594 s each on 16 vCPUs (AMD EPYC, Intel Xeon).", "single points of a molecule or a capped cluster in HSE06-D3(BJ), ωB97M-V, r²SCAN+rVV10, in a triple-zeta basis, in PySCF (2 atoms): 10 s on 8 vCPUs (AMD EPYC)."]}